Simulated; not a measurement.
{"formula": "LiErO2", "space_group": "P2_1/c", "property": "vacancy", "of": {"defect": "O vacancy", "site": ["O", "4e", 0.4906, 0.1692, 0.1596], "charge": 0}, "method": {"name": "r²SCAN supercell, relaxed in a fixed cell", "program": "our DFT code", "known_error": "In 25 pure metals the vacancy's energy was 0.3 eV from the measured one on average and up to 1.1 eV off, and O's in twelve oxides 0.8 eV and up to 1.9; no alloy or metallic compound was checked, and of magnetic compounds only two oxides, whose O vacancies were 0.3 and 0.9 eV too high."}, "notes": ["It is in a supercell of 96 atoms that repeats every 10.8 Å.", "The 4f electrons of Er are held in the core, so a vacancy's electrons or holes can't change their number here. If they do in the real crystal, the vacancy takes less energy.", "In the compound the chemical potential of O is at most its element's, and wherever it is lower, the vacancy costs less by as much.", "Only the neutral defect was calculated, though in a crystal with a gap a charged one may cost less.", "An element's sites are numbered in the order in which the structure lists them.", "The remaining notes are on the crystal's structure and ground state.", "A real form can lie above another if it is made at high pressure or temperature. DFT can also misrank two forms, as r²SCAN puts rutile above anatase, and hcp Co above bcc.", "Er is calculated as trivalent, with its 4f electrons held in the core, so their moment and levels are left out. Its PAW file is pslibrary's, regenerated with an added f projector that was set by agreement with VASP.", "The gap in r²SCAN is usually too narrow, but the 4f levels that are left out, above all Pr's and Tb's, can really lie inside a wide gap, and make the real one narrower still."], "caution": "The crystal's structure or ground state is in some doubt; see the notes after the results.", "structure": {"cell": {"a": 6.078, "b": 6.09, "c": 6.158, "beta": 119.01}, "sites": [["Li", "4e", 0.2115, 0.1543, 0.4395], ["Er", "4e", 0.2653, 0.6302, 0.5198], ["O", "4e", 0.0453, 0.6091, 0.7361], ["O", "4e", 0.4906, 0.1692, 0.1596]], "relaxed_in": "r²SCAN", "starting_structure": "a measured one from the Crystallography Open Database"}, "values": {"formation_energy_with_its_atom_put_in_its_element_eV": 7.06, "the_same_with_no_atom_moved_eV": 7.14, "element_as": "O₂ molecules", "change_of_net_moment_without_4f_moments_muB": 0.0}, "ground_state": {"method": "r²SCAN", "program": "our DFT code", "energy_above_hull_meV_per_atom": 13, "magnetic_order_without_4f_moments": "none"}, "notes_on_the_results": {"notes": ["Of the sites that DFT relaxed, the cheapest is O2.", "Relaxing moves the nearest atoms: 1 Li by 0.08 Å outwards; 3 Er by 0.04 Å outwards on average.", "The crystal's gap in r²SCAN is 4.85 eV, and the vacancy leaves 2.0 electrons in it, about 3.1 eV above the valence band.", "A learned potential (PET-OMat) gave DFT its first guesses, and found no other low minimum by pushing the atoms around this vacancy. Also relaxed: O1, 0.07 eV higher (its largest move is Li's 0.17 Å and its highest filled level lies about 3.1 eV above the valence band).", "The remaining notes are on the crystal's structure and ground state.", "The crystal lies 13 meV per atom above another structure of this formula, one built by analogy with a form of LiDyO₂, in space group Pnma."]}, "run_times": {"this_property": ["The learned potential PET-OMat, relaxations of a supercell with a vacancy (95 atoms, 2 defect positions): 42 s on 16 vCPUs (Intel Xeon).", "Our DFT code, r²SCAN relaxation in a fixed cell, 3 runs (6 k-points): from 23 s (96 atoms, 5 steps) to 39 s (95 atoms, 7 steps) on 16 vCPUs (AMD EPYC), summing to 97 s.", "Our DFT code, r²SCAN single point, 8 runs (95 atoms): from 17 s (6 k-points) to 45 s (6 k-points, spin-polarised) on 16 vCPUs (AMD EPYC), summing to 4.8 min.", "Our DFT code, r²SCAN single point, 2 runs (16 atoms): 8 s (36 k-points) and 12 s (96 k-points) on 4 vCPUs (AMD EPYC).", "Together these used 1.9 vCPU-hours.", "Its runs, timed or not, include those on the perfect crystal, but not any shared ones behind its element's energy."]}}